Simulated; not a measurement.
{"formula": "Ca2Ag4Al5", "space_group": "Immm", "property": "relaxed structure and formation energy", "method": {"name": "r²SCAN", "program": "dft", "known_error": "On alloys and other crystals with few anions or none in our tests, it missed measured formation enthalpies by 0.05 eV per atom and volumes by 1.5% on average. Its competing phases and elements may have used any of our builds. Put on one zero, their energies agreed within 0.13 meV per atom in nine of ten, but about one magnetic run in fifty ended in another state."}, "notes": ["A learned potential took the relaxation's first steps, and DFT finished it. No distortion of lower symmetry was looked for, except any that an order of spins or orbitals brings, so the crystal may be unstable against one.", "The hull is built from a list of measured and predicted phases of these elements, in the same method. Most of those were relaxed by a learned potential and then loosely by DFT, which in a few left the potential's cell as it was.", "In our tests the cohesive energies of 22 transition metals missed by 0.4 eV per atom on average, and a compound carries its elements' errors in proportion.", "The states at the Fermi level are averaged over about 0.1 eV.", "A label such as Al1 counts that element's sites, in the structure's order.", "The formation energy is relative to fcc Ca, fcc Ag and fcc Al.", "Our list of phases has no other structure of this formula, so none was compared."], "structure": {"cell": {"a": 5.39, "b": 8.853, "c": 9.346}, "sites": [["Ca", "4g", 0, 0.2371, 0], ["Ag", "8l", 0, 0.2499, 0.3318], ["Al", "2b", 0, 0.5, 0.5], ["Al", "8m", 0.2511, 0, 0.2666]], "relaxed_in": "r²SCAN", "before_relaxation": {"source": "a calculated one from the Alexandria database", "space_group": "Immm", "cell": {"a": 5.438, "b": 8.913, "c": 9.395}, "sites": [["Ca", "4g", 0, 0.2353, 0], ["Ag", "8l", 0, 0.2497, 0.3322], ["Al", "2b", 0, 0.5, 0.5], ["Al", "8m", 0.2515, 0, 0.2676]]}}, "values": {"formation_energy_eV_per_atom": -0.24, "energy_above_hull_meV_per_atom": 61, "cohesive_energy_eV_per_atom": 3.29, "band_gap_eV": 0.0, "states_at_fermi_level_per_eV_per_atom": 0.32, "unenhanced_sommerfeld_coefficient_mJ_per_K2_per_mol_of_atoms": 0.75, "density_g_per_cm3": 4.81, "volume_Å3_per_atom": 20.27, "magnetic_order": "none", "dimensions_of_bonding": 3, "is_polar": false, "nearest_neighbours_Å": {"Ag–Al": 2.66, "Ca–Ag": 3.1}, "neighbours": {"Ca": "6 Ag (2 at 3.10 and 4 at 3.12 Å) and 10 Al (2 at 3.42, 4 at 3.46 and 4 at 3.53 Å)", "Ag": "5 Al (2 at 2.66, 1 at 2.72 and 2 at 2.75 Å), 3 Ag (2 at 3.10 and 1 at 3.14 Å) and 3 Ca (1 at 3.10 and 2 at 3.12 Å)", "Al1": "4 Ag at 2.72 Å, 4 Al at 2.83 Å and 4 Ca at 3.42 Å [icosahedron]", "Al2": "4 Ag (2 at 2.66 and 2 at 2.75 Å), 3 Al (1 at 2.68, 1 at 2.71 and 1 at 2.83 Å) and 4 Ca (2 at 3.46 and 2 at 3.53 Å)"}, "lowest_mixture_of_other_formulas": [{"formula": "CaAg2Al3", "space_group": "P6/mmm", "share_of_atoms": 0.818, "formation_energy_eV_per_atom": -0.302, "structure_is_from": "Alexandria"}, {"formula": "Ca2Ag3Al", "space_group": "P6_3/mmc", "share_of_atoms": 0.091, "formation_energy_eV_per_atom": -0.317, "structure_is_from": "Alexandria"}, {"formula": "CaAg3Al2", "space_group": "Cmmm", "share_of_atoms": 0.091, "formation_energy_eV_per_atom": -0.275, "structure_is_by_analogy": true}], "energy_above_that_mixture_meV_per_atom": 61}, "notes_on_the_results": {"notes": ["No lower state came from starting with parallel spins."]}, "run_times": {"relaxation_and_ground_state": ["The learned potential PET-MAD, first guess at the structure, which DFT may not use (11 atoms): 10 s on 4 vCPUs (AMD EPYC).", "r²SCAN single point, 4 runs (11 atoms): from 11 s (160 k-points, light settings) to 30 s (160 k-points, spin-polarised, light settings) on 4 vCPUs (Intel Xeon), summing to 83 s.", "r²SCAN single point (11 atoms, 500 k-points): 7 s on 16 vCPUs (AMD EPYC).", "r²SCAN relaxation (11 atoms, 180 k-points, 5 steps): 13 s on 16 vCPUs (Intel Xeon).", "r²SCAN single point with band energies (11 atoms, 256 k-points, bands at 182 k-points): 6 s on 16 vCPUs (AMD EPYC).", "Together these used 13 vCPU-minutes."]}}